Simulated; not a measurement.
{"formula": "Rb2NpPu2Se6", "space_group": "C2/m", "property": "band gap", "method": {"name": "HSE06, without phonons or spin–orbit coupling", "program": "dft", "known_error": "We have no test on such magnets, and in our tests on four magnetic dioxides of actinides HSE06 missed the measured gap by 0.3 eV on average."}, "notes": ["The least direct gap is taken within one spin.", "Spin–orbit coupling, which is left out, splits a partly filled f shell, and may change this gap markedly.", "Coordinates of k are in the reciprocal axes of the conventional cell.", "The remaining notes are on the crystal's structure and ground state.", "A partly filled 5f shell has several states in r²SCAN, and a calculation can end in one that is up to 0.1 eV per atom above the lowest, with another gap and another ranking of the magnetic orders.", "The ground state's moments on neptunium and plutonium are the spins alone, without the orbital moments that spin–orbit coupling brings. The real moments on neptunium and plutonium, and their order, may be quite different, or they may vanish.", "r²SCAN puts the filled 5f levels of neptunium and plutonium too high and the empty ones too low, so the real gap may be much wider than r²SCAN's.", "r²SCAN+rVV10 can choose the wrong magnetic order, or give one to a crystal that really has none."], "structure": {"cell": {"a": 7.385, "b": 12.651, "c": 8.357, "beta": 107.25}, "sites": [["Rb", "4g", 0, 0.1691, 0], ["Np", "2c", 0, 0, 0.5], ["Pu", "4h", 0, 0.3336, 0.5], ["Se", "4i", 0.2582, 0, 0.3067], ["Se", "8j", 0.2284, 0.1631, 0.6942]], "relaxed_in": "r²SCAN+rVV10", "starting_structure": "a calculated one from the Alexandria database"}, "values": {"band_gap_eV": 1.76, "gap_type": "indirect", "valence_top_at": "Γ", "conduction_bottom_at": "zone-boundary point k = (0, 1, 0)", "least_direct_gap_eV": 1.88, "least_direct_gap_at": "zone-boundary point k = (0, 1, 0)", "band_gap_with_spin_orbit_eV": null}, "ground_state": {"method": "r²SCAN+rVV10", "program": "dft", "energy_above_hull_meV_per_atom": 9, "band_gap_eV": 0.62, "band_gap_with_spin_orbit_eV": 0.42, "magnetic_order": "ferromagnetic", "kind_of_order_is_decided_in_this_method": false}, "notes_on_the_results": {"notes": ["Both edges belong to the majority spin.", "HSE06 with spin–orbit coupling isn't set up here for magnets. The change that the coupling makes in r²SCAN+rVV10 would leave a gap of 1.55 eV, but what it does to this partly filled shell there needn't hold in HSE06.", "The remaining notes are on the crystal's structure and ground state.", "A run with spin–orbit coupling can settle in several states, so it was started both afresh and from the saved density of a run without the coupling. The start from the density gives the values with the coupling, since it ended 46 meV per Np or Pu atom below the fresh start, which had a gap of 0.30 eV. These starts can't rule out a still lower state. Each run that read the density was on the DFT code, and its time includes a repeat of the run that saved it."]}, "run_times": {"this_property": ["HSE06 single point with band energies, 2 runs (11 atoms, 3×3×3 k-mesh, bands at 9 k-points, spin-polarised): 22 to 27 min each on 16 vCPUs (Intel Xeon).", "PBEsol+U single point, 2 runs (11 atoms, 8 k-points, spin-polarised): 13 to 81 s each on 4 vCPUs (Intel Xeon).", "PBEsol+U search for the lowest filling of the orbitals (11 atoms, 8 k-points, spin-polarised, light settings): 4.2 min on 4 vCPUs (Intel Xeon).", "Together these used 14 vCPU-hours."]}}